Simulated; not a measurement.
{"formula": "Ca3Al3SbSi2O14", "space_group": "P321", "property": "shifts of the vibrations at Γ with pressure", "method": {"name": "harmonic modes at Γ, from force constants by perturbation theory in r²SCAN, in cells with 2% less and more volume, with the shape and atoms relaxed", "program": "The DFT code, with our own scripts for the modes and their slopes", "known_error": "In our tests on 14 insulators without moments, half of 62 measured slopes, all under 10 cm⁻¹ per GPa, were met within 0.4, and nine in ten within 1.1."}, "notes": ["A Grüneisen parameter is −d ln ν/d ln V, and a slope is that times the frequency over the bulk modulus, both at zero pressure and 0 K.", "In our tests, two codes' Grüneisen parameters differed by up to 0.15 for lines above 170 cm⁻¹, and mostly by up to 0.4 for those from 90 to 150, and none under 90 was compared. For a line near 90 cm⁻¹ that pressure softens fast, they were −5.9 and −4.4.", "Polar modes are taken at their transverse frequencies.", "The values leave out spin–orbit coupling.", "The remaining notes are on the crystal's structure and ground state.", "The gap in r²SCAN is typically 20 to 30% too narrow, by our tests."], "structure": {"cell": {"a": 8.019, "c": 4.92}, "sites": [["Ca", "3e", 0.4254, 0, 0], ["Al", "3f", 0.7441, 0, 0.5], ["Sb", "1a", 0, 0, 0], ["Si", "2d", "1/3", "2/3", 0.4586], ["O", "2d", "1/3", "2/3", 0.7836], ["O", "6g", 0.0928, 0.227, 0.7608], ["O", "6g", 0.1562, 0.6849, 0.323]], "relaxed_in": "r²SCAN", "starting_structure": "a calculated one from the Materials Cloud three-dimensional crystals database, as copied in the data set Massive Atomic Diversity"}, "values": {"highest_mode_slope_cm-1_per_GPa": 4.0, "highest_mode_gruneisen_parameter": 0.46, "least_gruneisen_parameter_of_modes_from_50_cm-1": -1.7, "modes": [{"frequency_cm-1": 59, "symmetry": "A2", "allowed_in": "infrared", "gruneisen_parameter": 0.5, "slope_cm-1_per_GPa": 0.2, "kinetic_energy_and_motion": "O 79%, Ca 16%"}, {"frequency_cm-1": 106, "symmetry": "E", "allowed_in": "Raman and infrared", "gruneisen_parameter": 5.3, "slope_cm-1_per_GPa": 4.8, "kinetic_energy_and_motion": "Ca 79%"}, {"frequency_cm-1": 127, "symmetry": "A2", "allowed_in": "infrared", "gruneisen_parameter": -1.7, "slope_cm-1_per_GPa": -1.9, "kinetic_energy_and_motion": "O 54%, Sb 20%, Ca 17%"}, {"frequency_cm-1": 147, "symmetry": "E", "allowed_in": "Raman and infrared", "gruneisen_parameter": -0.6, "slope_cm-1_per_GPa": -0.7, "kinetic_energy_and_motion": "O 42%, Al 27%, Ca 17%"}, {"frequency_cm-1": 161, "symmetry": "E", "allowed_in": "Raman and infrared", "gruneisen_parameter": -0.2, "slope_cm-1_per_GPa": -0.3, "kinetic_energy_and_motion": "O 45%, Ca 40%"}, {"frequency_cm-1": 176, "symmetry": "E", "allowed_in": "Raman and infrared", "gruneisen_parameter": 1.07, "slope_cm-1_per_GPa": 1.6, "kinetic_energy_and_motion": "O 58%, Si 19%, Ca 15%"}, {"frequency_cm-1": 181, "symmetry": "A2", "allowed_in": "infrared", "gruneisen_parameter": 1.47, "slope_cm-1_per_GPa": 2.3, "kinetic_energy_and_motion": "Ca 75%"}, {"frequency_cm-1": 184, "symmetry": "A1", "allowed_in": "Raman", "gruneisen_parameter": 1.16, "slope_cm-1_per_GPa": 1.8, "kinetic_energy_and_motion": "Ca 63%, O 22%"}, {"frequency_cm-1": 186, "symmetry": "E", "allowed_in": "Raman and infrared", "gruneisen_parameter": 0.81, "slope_cm-1_per_GPa": 1.3, "kinetic_energy_and_motion": "O 55%, Sb 22%"}, {"frequency_cm-1": 227, "symmetry": "A2", "allowed_in": "infrared", "gruneisen_parameter": 0.5, "slope_cm-1_per_GPa": 1.0, "kinetic_energy_and_motion": "O 46%, Ca 27%, Sb 20%"}, {"frequency_cm-1": 229, "symmetry": "E", "allowed_in": "Raman and infrared", "gruneisen_parameter": 1.14, "slope_cm-1_per_GPa": 2.2, "kinetic_energy_and_motion": "O 53%, Ca 39%"}, {"frequency_cm-1": 230, "symmetry": "A1", "allowed_in": "Raman", "gruneisen_parameter": 0.95, "slope_cm-1_per_GPa": 1.9, "kinetic_energy_and_motion": "O 74%, Si 16%"}, {"frequency_cm-1": 232, "symmetry": "E", "allowed_in": "Raman and infrared", "gruneisen_parameter": 2.55, "slope_cm-1_per_GPa": 5.1, "kinetic_energy_and_motion": "Ca 54%, O 40%"}, {"frequency_cm-1": 252, "symmetry": "A1", "allowed_in": "Raman", "gruneisen_parameter": 2.71, "slope_cm-1_per_GPa": 5.8, "kinetic_energy_and_motion": "O 51%, Ca 31%"}, {"frequency_cm-1": 282, "symmetry": "A1", "allowed_in": "Raman", "gruneisen_parameter": -0.39, "slope_cm-1_per_GPa": -0.9, "kinetic_energy_and_motion": "O 89%"}, {"frequency_cm-1": 309, "symmetry": "E", "allowed_in": "Raman and infrared", "gruneisen_parameter": 1.12, "slope_cm-1_per_GPa": 3.0, "kinetic_energy_and_motion": "O 73%, Al 15%"}, {"frequency_cm-1": 314, "symmetry": "A2", "allowed_in": "infrared", "gruneisen_parameter": 1.89, "slope_cm-1_per_GPa": 5.1, "kinetic_energy_and_motion": "O 45%, Ca 30%, Si 16%"}, {"frequency_cm-1": 329, "symmetry": "E", "allowed_in": "Raman and infrared", "gruneisen_parameter": 0.02, "slope_cm-1_per_GPa": 0.1, "kinetic_energy_and_motion": "O 71%"}, {"frequency_cm-1": 341, "symmetry": "E", "allowed_in": "Raman and infrared", "gruneisen_parameter": 0.7, "slope_cm-1_per_GPa": 2.0, "kinetic_energy_and_motion": "O 64%, Al 28%"}, {"frequency_cm-1": 347, "symmetry": "A2", "allowed_in": "infrared", "gruneisen_parameter": 0.73, "slope_cm-1_per_GPa": 2.2, "kinetic_energy_and_motion": "Al 43%, O 41%"}, {"frequency_cm-1": 367, "symmetry": "E", "allowed_in": "Raman and infrared", "gruneisen_parameter": 0.86, "slope_cm-1_per_GPa": 2.7, "kinetic_energy_and_motion": "O 61%, Al 36%"}, {"frequency_cm-1": 389, "symmetry": "E", "allowed_in": "Raman and infrared", "gruneisen_parameter": 0.36, "slope_cm-1_per_GPa": 1.2, "kinetic_energy_and_motion": "O 70%, Al 22%"}, {"frequency_cm-1": 405, "symmetry": "A2", "allowed_in": "infrared", "gruneisen_parameter": 0.54, "slope_cm-1_per_GPa": 1.9, "kinetic_energy_and_motion": "Al 38%, O 31%, Sb 19%"}, {"frequency_cm-1": 462, "symmetry": "E", "allowed_in": "Raman and infrared", "gruneisen_parameter": 0.63, "slope_cm-1_per_GPa": 2.5, "kinetic_energy_and_motion": "O 90%"}, {"frequency_cm-1": 469, "symmetry": "A1", "allowed_in": "Raman", "gruneisen_parameter": 0.43, "slope_cm-1_per_GPa": 1.7, "kinetic_energy_and_motion": "O 50%, Al 43%"}, {"frequency_cm-1": 472, "symmetry": "E", "allowed_in": "Raman and infrared", "gruneisen_parameter": 0.47, "slope_cm-1_per_GPa": 1.9, "kinetic_energy_and_motion": "O 75%, Si 18%"}, {"frequency_cm-1": 515, "symmetry": "E", "allowed_in": "Raman and infrared", "gruneisen_parameter": 0.99, "slope_cm-1_per_GPa": 4.4, "kinetic_energy_and_motion": "O 89%"}, {"frequency_cm-1": 579, "symmetry": "A1", "allowed_in": "Raman", "gruneisen_parameter": 1.31, "slope_cm-1_per_GPa": 6.5, "kinetic_energy_and_motion": "O 99%"}, {"frequency_cm-1": 585, "symmetry": "E", "allowed_in": "Raman and infrared", "gruneisen_parameter": 0.87, "slope_cm-1_per_GPa": 4.4, "kinetic_energy_and_motion": "O 78%"}, {"frequency_cm-1": 594, "symmetry": "A2", "allowed_in": "infrared", "gruneisen_parameter": 0.98, "slope_cm-1_per_GPa": 5.0, "kinetic_energy_and_motion": "O 74%, Al 17%"}, {"frequency_cm-1": 637, "symmetry": "E", "allowed_in": "Raman and infrared", "gruneisen_parameter": 0.84, "slope_cm-1_per_GPa": 4.6, "kinetic_energy_and_motion": "O 54%, Al 26%, Si 18%"}, {"frequency_cm-1": 645, "symmetry": "A1", "allowed_in": "Raman", "gruneisen_parameter": 0.72, "slope_cm-1_per_GPa": 4.0, "kinetic_energy_and_motion": "O 74%"}, {"frequency_cm-1": 667, "symmetry": "A2", "allowed_in": "infrared", "gruneisen_parameter": 0.69, "slope_cm-1_per_GPa": 3.9, "kinetic_energy_and_motion": "O 70%, Al 18%"}, {"frequency_cm-1": 684, "symmetry": "E", "allowed_in": "Raman and infrared", "gruneisen_parameter": 0.69, "slope_cm-1_per_GPa": 4.1, "kinetic_energy_and_motion": "O 50%, Al 30%, Si 17%"}, {"frequency_cm-1": 722, "symmetry": "E", "allowed_in": "Raman and infrared", "gruneisen_parameter": 0.8, "slope_cm-1_per_GPa": 5.0, "kinetic_energy_and_motion": "O 77%, Al 21%"}, {"frequency_cm-1": 758, "symmetry": "A2", "allowed_in": "infrared", "gruneisen_parameter": 1.02, "slope_cm-1_per_GPa": 6.6, "kinetic_energy_and_motion": "O 61%, Al 38%"}, {"frequency_cm-1": 797, "symmetry": "A1", "allowed_in": "Raman", "gruneisen_parameter": 0.64, "slope_cm-1_per_GPa": 4.3, "kinetic_energy_and_motion": "O 91%"}, {"frequency_cm-1": 805, "symmetry": "E", "allowed_in": "Raman and infrared", "gruneisen_parameter": 1.05, "slope_cm-1_per_GPa": 7.2, "kinetic_energy_and_motion": "O 71%, Al 29%"}, {"frequency_cm-1": 912, "symmetry": "E", "allowed_in": "Raman and infrared", "gruneisen_parameter": 0.59, "slope_cm-1_per_GPa": 4.6, "kinetic_energy_and_motion": "O 67%, Si 32%; stretches Si–O"}, {"frequency_cm-1": 924, "symmetry": "A1", "allowed_in": "Raman", "gruneisen_parameter": 0.4, "slope_cm-1_per_GPa": 3.1, "kinetic_energy_and_motion": "O 87%; stretches Si–O"}, {"frequency_cm-1": 926, "symmetry": "A2", "allowed_in": "infrared", "gruneisen_parameter": 0.41, "slope_cm-1_per_GPa": 3.3, "kinetic_energy_and_motion": "O 87%; stretches Si–O"}, {"frequency_cm-1": 960, "symmetry": "E", "allowed_in": "Raman and infrared", "gruneisen_parameter": 0.47, "slope_cm-1_per_GPa": 3.9, "kinetic_energy_and_motion": "O 67%, Si 32%; stretches Si–O"}, {"frequency_cm-1": 999, "symmetry": "A2", "allowed_in": "infrared", "gruneisen_parameter": 0.47, "slope_cm-1_per_GPa": 4.0, "kinetic_energy_and_motion": "O 60%, Si 39%; stretches Si–O"}, {"frequency_cm-1": 1001, "symmetry": "A1", "allowed_in": "Raman", "gruneisen_parameter": 0.46, "slope_cm-1_per_GPa": 4.0, "kinetic_energy_and_motion": "O 62%, Si 37%; stretches Si–O"}], "bulk_modulus_GPa": 117, "percent_change_of_axes_for_1_percent_of_volume": {"a": 0.4, "c": 0.21}}, "ground_state": {"method": "r²SCAN", "program": "dft", "energy_above_hull_meV_per_atom": 3, "magnetic_order": "none"}, "notes_on_the_results": {"notes": ["A separate calculation of its harmonic spectrum, by frozen waves, found no imaginary mode at its own wavevectors."]}, "run_times": {"this_property": ["r²SCAN relaxation in a fixed cell, 5 runs (23 atoms, 180 k-points): from 15 s (3 steps) to 25 s (5 steps) on 16 vCPUs (AMD EPYC), summing to 97 s.", "r²SCAN DFPT Γ-point phonons with their ground state, 3 runs (23 atoms, 36 k-points): 33 to 70 s each on 16 vCPUs (AMD EPYC), summing to 2.3 min.", "Together these used 62 vCPU-minutes."]}}